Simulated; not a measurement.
{"formula": "La2Pt6AlB", "space_group": "I4mm", "property": "plasma frequency and Fermi velocity", "method": {"name": "r²SCAN", "program": "The DFT code and BoltzTraP2 26.3.1", "known_error": "In our tests on 28 metals, its plasma frequencies missed the measured ones by 13% in the median and were mostly too high, most of all in the magnets Fe and FeSn, at 1.7 and 2.6 times the measured."}, "notes": ["BoltzTraP2 interpolated the bands from 301 irreducible k-points. The sums over the Fermi surface are at 300 K, without spin–orbit coupling. The plasma frequency is Drude's, unscreened. All electrons are taken to have one mean free path λ, which isn't calculated. Correlations that make electrons heavier are left out."], "structure": {"cell": {"a": 5.866, "c": 10.568}, "sites": [["La", "4b", 0, 0.5, 0], ["Pt", "2a", 0, 0, 0.0574], ["Pt", "2a", 0, 0, 0.5659], ["Pt", "8c", 0.2364, 0.2364, 0.7501], ["Al", "2a", 0, 0, 0.3449], ["B", "2a", 0, 0, 0.8555]], "relaxed_in": "r²SCAN", "starting_structure": "a calculated one from the Alexandria database"}, "values": {"plasma_frequency_eV": 3.45, "rms_fermi_velocity_1e5_m_per_s": 7.4, "resistivity_times_mean_free_path_1e-16_ohm_m2": 31.6, "lowest_plasma_frequency_eV": 3.44, "highest_plasma_frequency_eV": 3.45, "resistivity_times_mean_free_path_along_best_axis_1e-16_ohm_m2": 30.7, "resistivity_times_mean_free_path_along_worst_axis_1e-16_ohm_m2": 32.0}, "ground_state": {"method": "r²SCAN", "program": "dft", "energy_above_hull_meV_per_atom": 42, "magnetic_order": "none"}, "notes_on_the_results": {"notes": ["The plasma frequency is 3.44 eV in the ab plane and 3.45 along c, with a root mean square of 3.45. On their own k-mesh, these sums have 0.15 states per eV and atom at the Fermi level.", "The resistivity times λ is 32.0 × 10⁻¹⁶ Ω m² in the ab plane and 30.7 along c, with a harmonic mean of 31.6."]}, "run_times": {"this_property": ["r²SCAN single point with band energies (10 atoms, 245 k-points, bands at 50 k-points): 28 s on 4 vCPUs (AMD EPYC).", "r²SCAN single point with band energies, 4 runs (10 atoms, 245 k-points): from 13 s (bands at 114 k-points) to 25 s (bands at 301 k-points) on 16 vCPUs (AMD EPYC), summing to 83 s.", "BoltzTraP2, band interpolation and Boltzmann transport, 3 runs (10 atoms, 5 bands): from 5 s (50 irreducible k-points) to 6 s (114 irreducible k-points) on 4 vCPUs, summing to 16 s.", "Together these used 25 vCPU-minutes."]}}